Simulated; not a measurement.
{"formula": "PaI4Cl", "space_group": "I4/m", "property": "refractive index and optical absorption", "method": {"name": "r²SCAN+rVV10 by independent particles, moved to HSE06's gap, without excitons, local fields, phonons or spin–orbit coupling", "program": "dft", "known_error": "In our tests on 54 crystals with direct gaps over 1.2 eV, it missed the refractive index measured below the gap by 3% on average, while Abbe numbers were about a quarter too high, and absorption near the edge was often only half the measured."}, "notes": ["The onsets share the error of HSE06's gap. In our three tests on gaps that end in an empty f level, HSE06 without spin–orbit coupling lay 0 to 1.1 eV above the measured optical gap.", "Coordinates of k are in the reciprocal axes of the conventional cell.", "The remaining notes are on the crystal's structure and ground state.", "Few compounds of Pa have been made, so a missing competing phase is likelier than usual.", "Where empty 5f levels set the gap, that in r²SCAN+rVV10 can be far narrower than a hybrid functional's, and we haven't tested it against measurement.", "With spin–orbit coupling a gap in r²SCAN+rVV10 is usually too narrow, so it needn't be nearer the real one than the gap without."], "caution": "Some of these results are doubtful; see the notes after them.", "values": {"refractive_index_at_long_wavelengths": 2.2, "electronic_permittivity": 4.84, "refractive_index_at_589_nm": 2.44, "refractive_index_at_589_nm_by_polarisation": {"across c": 2.58, "along c": 2.11}, "birefringence_at_long_wavelengths": 0.336, "birefringence_at_589_nm": 0.472, "abbe_number": null, "onset_of_direct_absorption_at_1_per_μm_eV": 2.52, "onset_above_band_gap_eV": 0.28, "onset_of_direct_absorption_at_10_per_μm_eV": 2.72, "direct_absorption_at_589_nm_per_μm": 0, "efficiency_of_an_ideal_solar_cell_0.5_μm_thick_by_direct_absorption_percent": 11.0}, "structure": {"cell": {"a": 9.681, "c": 5.392}, "sites": [["Pa", "2a", 0, 0, 0], ["I", "8h", 0.0843, 0.2859, 0], ["Cl", "2b", 0, 0, 0.5]], "relaxed_in": "r²SCAN+rVV10", "starting_structure": "a calculated one from the Alexandria database"}, "ground_state": {"method": "r²SCAN+rVV10", "program": "dft", "energy_above_hull_meV_per_atom": 32, "magnetic_order": "none"}, "notes_on_the_results": {"notes": ["Every transition is moved up by 0.98 eV, which makes the least direct gap 2.43 eV, as in HSE06. The band gap in HSE06 is 2.24 eV, and without phonons nothing is absorbed between the two.", "The transition across r²SCAN+rVV10's least direct gap, at a point near k = (0.65, 0.06, 0), is forbidden or nearly so: its Kane energy 2|p|²/m is under 0.01 eV. No transition at that point up to 3.0 eV higher has a mean Kane energy of 1 eV.", "The polarisations' onsets lie close together: their spread, from where one reaches 1 per μm to where all do, is 0.02 eV.", "Up to 9 eV, the mean ε₂, smoothed by 0.1 eV, has peaks of 6.4 at 3.2 eV, 5.9 at 5.4 eV and 5.1 at 8.4 eV.", "The mean index rises by 0.4589 from 656 to 486 nm, for an Abbe number of 3.1, which doesn't count, since the crystal absorbs at or near those wavelengths.", "Sunlight (AM1.5G) offers 9.9 mA/cm² above the band gap of 2.24 eV, of which a film 500 nm thick on a mirror, with no reflection at its front, absorbs 6.2 by direct transitions. With only the radiative loss of a perfect absorber with that gap, a film's efficiency would be 11.0%.", "Local fields would lower the index and the absorption most for light polarised perpendicular to its chains. If p, d or f levels of Pa and I form a band edge, spin–orbit coupling mixes them, which can brighten a weak or forbidden transition, though not one that parity forbids. r²SCAN+rVV10 misplaces the f levels of Pa, so the transitions from or to them are unreliable.", "Spin–orbit coupling, which is left out, narrows the least direct gap by 0.35 eV, and may move the onsets by as much. The absorption at 589 nm could then be much stronger. A solar cell's efficiency could be far from this one."]}, "run_times": {"this_property": ["HSE06 single point with band energies (6 atoms, 81 k-points, bands at 5 k-points): 2.2 min on 16 vCPUs (Intel Xeon).", "r²SCAN+rVV10 single point with independent-particle optics (6 atoms, 81 k-points, 99 bands, k·p interpolation between the k-points): 66 s on 4 vCPUs (Intel Xeon).", "r²SCAN+rVV10 single point with independent-particle optics (6 atoms, 81 k-points, 1 k-point for the optics, 24 empty bands): 39 s on 4 vCPUs (Intel Xeon).", "Together these used 42 vCPU-minutes."]}}